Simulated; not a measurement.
{"formula": "SrMgAgAl2", "space_group": "Imm2", "property": "orbital make-up of the electronic states", "method": {"name": "r²SCAN, with Löwdin's projections of the states", "program": "our DFT code", "known_error": "In our tests on 61 crystals, our DFT code and VASP agreed within 0.05 eV on a centre and 1 point on a share nine times in ten, but another choice of orbitals often changes a share by 10 to 60% of itself, and typically moves a centre by 0.1 eV, or by 0.3 for an early metal's d and 0.7 for a metal's p."}, "notes": ["Our DFT code projects the states on free atoms' orbitals, made orthogonal by Löwdin's method, and our own script averages over energy, so counts and shares are approximate.", "A shell's centre is the mean energy of the middle 80% of its filled states, over all its element's atoms, and its marks are the means around their 10% and 90% points. Its count includes its share of the bonds, so a formally empty shell has one too.", "Energies are from the Fermi level, and states are counted down to −12 eV, or −17 for Al 3p. A shell may have gaps between its marks, so its centre is a mean and needn't be a level. Weight in a distant band can pull a mark far out, and the centre too.", "Densities of states are of both spins, and are converged to about 5%, except beside narrow peaks and in dips. Those at the Fermi level are averaged over about 0.1 eV, so beside a steep edge they take in its tail.", "The rest of the states lies in shells that aren't named, such as most elements' outer s, or in no orbital, as between the atoms. Most metals' empty p shells aren't projected on, so their neighbours' counts and shares take in part of that weight.", "The empty d shell of Sr is projected on for the shares, and not for the counts.", "The d shell of Sr is wide enough to take in part of the neighbours' states, so its weight at the Fermi level can be too high."], "values": {"filled_shells": {"Ag 4d": {"electrons_per_atom": 9.8, "centre_eV": -5.32, "lower_mark_eV": -5.7, "upper_mark_eV": -4.8}, "Al 3p": {"electrons_per_atom": 2.8, "centre_eV": -2.14, "lower_mark_eV": -5.5, "upper_mark_eV": -0.4}}, "states_at_the_fermi_level_per_eV_per_atom": 0.45, "mean_states_per_eV_per_atom_in_ranges_from_the_fermi_level": {"−1.5 to 0 eV": 0.49, "−0.3 to 0 eV": 0.54, "0 to 0.3 eV": 0.4, "0 to 1.5 eV": 0.32}, "shares_at_the_fermi_level_percent": {"Al 3p": 47, "Sr 4d": 28, "Ag 4d": 2, "the rest": 23}, "states_at_the_fermi_level_per_eV_per_atom_of_its_element": {"Sr 4d": 0.62, "Ag 4d": 0.047, "Al 3p": 0.52}}, "structure": {"cell": {"a": 4.433, "b": 4.548, "c": 11.593}, "sites": [["Sr", "2a", 0, 0, 0], ["Mg", "2b", 0, 0.5, 0.2497], ["Ag", "2a", 0, 0, 0.6139], ["Al", "2a", 0, 0, 0.3882], ["Al", "2b", 0, 0.5, 0.7514]], "relaxed_in": "r²SCAN", "starting_structure": "a calculated one from the Alexandria database"}, "ground_state": {"method": "r²SCAN", "program": "our DFT code", "energy_above_hull_meV_per_atom": 22, "magnetic_order": "none"}, "notes_on_the_results": {"notes": ["Within 1.5 eV of the Fermi level the density of states, per eV and atom and averaged over about 0.1 eV, is highest (0.60) at −0.25 eV. It stays above half of that from −2.12 to +1.03 eV, which reaches beyond those 1.5 eV. Within 1.5 eV of the Fermi level it is lowest (0.20) at +1.35 eV."]}, "run_times": {"this_property": ["Our DFT code, r²SCAN single point with density of states, 2 runs (5 atoms, 9×9×9 k-mesh, 16×16×16 k-mesh for the density of states): 24 to 25 s each on 16 vCPUs (AMD EPYC).", "Of these, the runs added for the analysis of the shells (methods run: r²SCAN) used 6.4 vCPU-minutes.", "Of these, the runs added for the analysis of the Fermi level (methods run: r²SCAN) used 6.7 vCPU-minutes.", "A calculation may also rest on runs that weren't added for it."]}}